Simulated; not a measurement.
{"formula": "C14H16N2S2", "space_group": "P2_1/c", "property": "effective masses", "method": {"name": "r²SCAN+rVV10 without spin–orbit coupling or phonons, as the bare bands' conductivity masses, averaged over each edge's carriers at 300 K", "program": "The DFT code and BoltzTraP2 26.3.1"}, "notes": ["A carrier's mass is the harmonic mean over directions.", "The distance to the next band is the least at one k-point, among the states within 0.1 eV of the edge.", "A density-of-states mass gives the effective density of states at 300 K, and can lie under the conductivity mass where a band isn't parabolic.", "Coordinates of k are in the reciprocal axes of the conventional cell.", "The remaining notes are on the crystal's structure and ground state.", "In a crystal of molecules, the gap in r²SCAN+rVV10 was typically 35 to 45% narrower than by G₀W₀ in our tests."], "caution": "Some of these results are doubtful; see the notes after them.", "values": {"electron_mass_mₑ": 1.8, "electron_masses_by_direction_mₑ": {"at 9° from the normal to the ab plane": 1.0, "along b": 2.2, "at 9° from a": 4.3}, "electron_density_of_states_mass_mₑ": 2.0, "effective_density_of_conduction_states_at_300_K_per_cm3": 7.1e+19, "conduction_bottom_at": "Γ", "distance_to_the_next_conduction_band_eV": 0.08, "hole_mass_mₑ": 16, "hole_masses_by_direction_mₑ": {"at 6° from [101]": 10, "at 3° from [10−1]": 21, "along b": 25}, "hole_density_of_states_mass_mₑ": 14, "effective_density_of_valence_states_at_300_K_per_cm3": 1.3e+21, "valence_top_at": "near k = (0.4, 0.02, −0.29)", "distance_to_the_next_valence_band_eV": 0.0}, "structure": {"cell": {"a": 7.312, "b": 11.081, "c": 8.462, "beta": 111.55}, "sites": [["C", "4e", 0.0606, 0.0428, 0.0698], ["C", "4e", 0.177, 0.6456, 0.0331], ["C", "4e", 0.202, 0.0422, 0.3709], ["C", "4e", 0.2409, 0.6956, 0.1912], ["C", "4e", 0.2481, 0.5262, 0.0297], ["C", "4e", 0.2692, 0.1711, 0.3851], ["C", "4e", 0.3645, 0.0125, 0.6899], ["H", "4e", 0.025, 0.6252, 0.4372], ["H", "4e", 0.0787, 0.6893, 0.9198], ["H", "4e", 0.1925, 0.0694, 0.0453], ["H", "4e", 0.2042, 0.2202, 0.2662], ["H", "4e", 0.207, 0.7156, 0.7272], ["H", "4e", 0.2331, 0.2186, 0.4829], ["H", "4e", 0.4294, 0.1738, 0.4226], ["H", "4e", 0.441, 0.0973, 0.7275], ["N", "4e", 0.1121, 0.5157, 0.733], ["S", "4e", 0.3875, 0.5964, 0.3393]], "relaxed_in": "r²SCAN+rVV10", "starting_structure": "a measured one from the Crystallography Open Database"}, "ground_state": {"method": "r²SCAN+rVV10", "program": "dft", "energy_above_hull_meV_per_atom": 200, "magnetic_order": "none"}, "notes_on_the_results": {"on_the_method": {"known_error": "We have no test on crystals of molecules or on bands as narrow as its holes', whose masses depend strongly on the functional, and whose real carriers often hop as small polarons."}}, "run_times": {"this_property": ["r²SCAN+rVV10 single point with band energies, 7 runs (68 atoms, 20 k-points): from 5 s (bands at 5 k-points) to 88 s (bands at 263 k-points) on 16 vCPUs, summing to 4.6 min.", "BoltzTraP2, band interpolation and Boltzmann transport (68 atoms, 14 bands, 485 irreducible k-points): 11 s on 4 vCPUs (Intel Xeon).", "Together these used 74 vCPU-minutes."]}}